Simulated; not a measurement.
{"material": "amorphous SiO₂/largely crystalline HfO₂ with an oxide layer of 75% U and 25% Be", "family": "dipole layers between amorphous silica and largely crystalline hafnia", "design": {"dopant": "Be", "codopant": "U", "share": 75}, "added_cations_1e14_per_cm2": {"Be": 1.81, "U": 5.44}, "method": "Learned potentials made this structure. NEP89 quenched the two films, and PET-MAD relaxed them, and then, with every mass set to 25 u, melted the middle of the stack at 5000 K, held it at 3200 K for 4.5 ps, cooled it to 1400 K in 9 ps and then to 100 K, and relaxed it. r²SCAN at 500 eV (PAW, Γ point, dipole correction) then relaxed it for up to 12 steps, towards 0.12 eV/Å. Atoms tagged 0 stayed where the potentials put them, and those tagged 2 moved as one body. The undoped stacks' and crystalline oxides' values were calculated beforehand in the DFT code, with the same PAW files. A threshold shift is the vacuum step of a blank, which is the same stack with a layer of HfO₂, less this stack's.", "check_against_measurements": "This method missed its check: for six elements, differences between mean shifts were 0.32 V off, where 0.25 was allowed and predicting no change gives 0.44. That supports a large change's direction, and not its size. The other quantities are unchecked. No measured shift was compared for Be. No measured shift was compared for U.", "limits": "There is no silicon channel, gate metal or fixed charge, and the layer was put at the interface by hand. The potentials have no explicit long-range electrostatics. PET-MAD's energies favour large dipoles more than r²SCAN's do, so it probably exaggerates differences between layers. The slab's free faces can set its gap. The melt's height is fixed by an assumed volume for each oxide, which the added thickness mostly repeats.", "note": "This is one small glass. Its step scatters from glass to glass by 0.6 to 1.2 V, depending on the layer, so only the mean of many is a prediction. A state's shares are as the DFT code divides it among the atoms, and another division would give other shares.", "zero_of_the_shifts": "The blank only adds HfO₂ to HfO₂, which should shift nothing, yet its vacuum step lies 0.26 ± 0.05 V from that of the stack with no layer, for an unknown cause. So the zero of these shifts is unsure by about that much, and those from the blank were mostly more negative than the measured ones. This layer's mean shift is negative from the blank and positive from the stack with no layer, so the calculation doesn't show which way it moves a threshold.", "threshold_shift_of_all_cells_V": {"mean": -0.044, "standard_error": 0.062, "cells": 123, "mean_from_the_stack_with_no_layer": 0.228}, "r2SCAN": {"vacuum_step_hafnia_less_silica_eV": -0.977, "slab_gap_eV": 0.657, "highest_filled_state_shares": {"Si": 0.0, "O": 0.95, "Hf": 0.04, "Be": 0.0, "U": 0.0}, "lowest_empty_state_shares": {"Si": 0.0, "O": 0.08, "Hf": 0.0, "Be": 0.0, "U": 0.91}, "threshold_shift_V": -0.864, "largest_force_left_eV_per_angstrom": 1.549, "dopants": {"Be": {"effective_coordination_number": 2.97, "oxygen_bond_angstrom": 1.541, "share_of_its_oxygens_on_Si": 0.33, "share_of_its_oxygens_on_Hf": 0.67}, "U": {"effective_coordination_number": 4.95, "oxygen_bond_angstrom": 2.057, "share_of_its_oxygens_on_Si": 0.35, "share_of_its_oxygens_on_Hf": 0.58}}, "Si_O_Si_bridges": 40, "oxygens_on_one_Si": 16, "O_O_bonds": 0}, "structure_from_the_learned_potentials": {"cell_angstrom": [10.5, 10.5, 30.0], "elements": "Si O O O O Si Si O O O Si O Si O O Si Si O Si Si O O O O O O O Si O O Si O O O O O O O Si O Si Si O O Si O Si O O O O Si O O O O Si O O O Si O O Si O O Si O O Si Si Si O O O O Hf O O Hf Hf O O O O O Hf O O O O O Hf O O O Hf O O O O O O Hf O O Hf Hf Hf O O O O O Hf O O Hf Hf Hf O O Hf O O Hf O O O O Hf Hf O O Hf O Hf O Hf Hf O Hf Hf O Be O O Be O O U U O O U O O O O O O U O U O O O O O O U O", "tags": "1111101001001000110101010100110100111100100110101001001000011110010110111121112112111211121211222122111121221212211111122222212121221122221222221111111111111111111111111111", "positions_angstrom": [[1.224, 6.237, 14.394], [4.826, 0.282, 11.63], [1.756, 7.764, 14.171], [6.047, 5.724, 18.669], [7.85, 3.907, 10.402], [1.683, 9.349, 5.988], [9.194, 6.761, 9.687], [3.358, 4.165, 8.584], [4.925, 0.256, 5.745], [7.07, 9.397, 12.086], [9.61, 0.079, 6.172], [5.833, 0.377, 8.212], [4.77, 1.8, 11.027], [0.012, 7.313, 8.864], [5.95, 8.423, 5.416], [5.747, 9.278, 8.482], [7.699, 2.338, 10.021], [2.192, 3.661, 12.596], [7.364, 8.308, 6.26], [8.532, 8.683, 11.803], [2.105, 6.207, 7.831], [6.182, 3.353, 20.337], [8.967, 1.576, 5.994], [1.805, 10.246, 12.485], [4.511, 8.769, 7.537], [5.613, 8.889, 9.98], [7.072, 8.589, 7.843], [4.584, 9.181, 5.943], [9.711, 3.358, 12.198], [8.36, 7.956, 10.374], [1.116, 0.447, 8.293], [4.096, 3.749, 15.944], [8.209, 4.13, 6.684], [3.106, 8.949, 5.265], [10.025, 9.359, 11.67], [0.614, 5.741, 12.953], [8.489, 1.357, 10.981], [4.626, 2.719, 12.396], [8.014, 2.541, 6.916], [8.266, 6.064, 8.585], [5.015, 8.459, 15.926], [0.682, 6.831, 7.46], [0.907, 7.991, 6.381], [1.971, 8.155, 11.046], [5.549, 9.35, 11.513], [1.533, 2.036, 8.278], [1.081, 9.526, 11.194], [8.243, 2.182, 8.488], [1.595, 5.051, 10.32], [2.145, 10.183, 7.3], [6.48, 2.259, 6.508], [6.964, 4.817, 14.124], [10.131, 0.107, 7.73], [10.202, 5.732, 6.804], [9.451, 3.8, 15.752], [7.892, 6.78, 6.091], [8.597, 5.654, 7.035], [3.987, 2.076, 7.318], [8.492, 9.428, 5.852], [9.547, 5.74, 10.88], [1.707, 5.072, 11.942], [3.69, 6.575, 9.865], [6.081, 2.135, 10.175], [5.31, 1.259, 6.949], [0.48, 10.253, 5.294], [3.523, 1.973, 9.983], [3.064, 2.584, 8.516], [1.198, 10.375, 9.821], [3.039, 6.023, 12.253], [2.675, 5.5, 9.151], [3.356, 7.31, 11.297], [8.768, 4.489, 11.599], [1.337, 3.256, 16.924], [6.707, 8.583, 15.821], [2.006, 9.445, 22.922], [2.17, 1.224, 14.881], [8.453, 1.927, 15.356], [10.063, 1.048, 16.122], [9.005, 9.445, 22.92], [5.261, 1.744, 20.726], [1.327, 1.274, 16.85], [3.757, 9.119, 24.734], [0.183, 0.231, 20.961], [8.603, 7.685, 13.092], [0.835, 2.807, 20.229], [2.002, 1.472, 22.72], [4.578, 5.256, 17.333], [7.241, 5.885, 20.968], [9.707, 7.881, 20.081], [5.506, 4.193, 22.92], [3.365, 2.676, 20.54], [9.006, 4.197, 22.923], [10.298, 9.388, 19.055], [7.117, 0.802, 16.532], [3.755, 1.426, 24.674], [0.254, 6.678, 24.685], [3.757, 0.058, 23.204], [6.573, 8.791, 19.412], [7.256, 6.677, 24.68], [2.007, 4.197, 22.918], [8.822, 2.785, 18.191], [8.724, 5.572, 18.43], [3.082, 0.998, 18.176], [3.799, 9.28, 19.138], [0.258, 3.867, 24.733], [6.943, 0.436, 21.132], [5.505, 7.972, 24.31], [0.255, 0.06, 23.204], [9.284, 6.002, 20.448], [7.254, 3.867, 24.735], [1.859, 9.322, 19.307], [0.255, 9.12, 24.733], [9.003, 1.473, 22.723], [0.055, 6.312, 15.538], [2.235, 4.411, 20.244], [4.954, 9.484, 17.286], [2.373, 5.199, 14.844], [9.5, 1.962, 20.029], [7.266, 9.586, 17.62], [9.005, 7.973, 24.311], [9.007, 6.724, 22.726], [3.757, 6.677, 24.682], [5.505, 2.721, 24.31], [5.503, 1.472, 22.724], [0.255, 1.427, 24.676], [1.978, 1.085, 20.223], [7.254, 9.118, 24.734], [3.771, 0.168, 20.813], [5.503, 6.72, 22.726], [5.659, 1.033, 18.773], [9.006, 2.722, 24.309], [2.005, 7.974, 24.314], [8.802, 3.781, 20.429], [3.809, 5.443, 21.074], [0.256, 5.312, 23.211], [5.507, 9.443, 22.918], [3.756, 5.31, 23.209], [7.256, 1.426, 24.681], [7.346, 4.076, 18.951], [7.256, 5.309, 23.208], [2.004, 6.724, 22.729], [2.006, 2.722, 24.306], [7.257, 0.06, 23.207], [3.755, 3.868, 24.734], [7.373, 9.916, 20.156], [3.218, 4.68, 18.535], [5.92, 3.476, 17.546], [9.086, 1.921, 12.278], [7.092, 3.396, 14.828], [4.509, 8.188, 12.035], [8.761, 7.692, 15.144], [10.294, 4.518, 17.26], [4.115, 9.189, 14.822], [4.111, 7.308, 18.747], [1.994, 9.772, 14.486], [0.434, 0.931, 18.659], [4.766, 1.462, 15.204], [1.744, 9.666, 16.406], [0.762, 5.258, 18.689], [4.306, 8.285, 20.925], [4.651, 6.919, 16.185], [3.722, 3.751, 13.972], [0.503, 5.35, 21.14], [5.362, 6.808, 20.365], [9.901, 9.079, 14.867], [9.01, 8.643, 17.371], [7.609, 6.048, 15.15], [7.755, 5.058, 12.751], [8.774, 1.288, 13.632], [8.507, 10.488, 19.195], [5.049, 1.581, 16.991], [5.362, 5.061, 13.892]]}, "structure_after_r2SCAN": {"cell_angstrom": [10.5, 10.5, 30.0], "elements": "Si O O O O Si Si O O O Si O Si O O Si Si O Si Si O O O O O O O Si O O Si O O O O O O O Si O Si Si O O Si O Si O O O O Si O O O O Si O O O Si O O Si O O Si O O Si Si Si O O O O Hf O O Hf Hf O O O O O Hf O O O O O Hf O O O Hf O O O O O O Hf O O Hf Hf Hf O O O O O Hf O O Hf Hf Hf O O Hf O O Hf O O O O Hf Hf O O Hf O Hf O Hf Hf O Hf Hf O Be O O Be O O U U O O U O O O O O O U O U O O O O O O U O", "tags": "1111101001001000110101010100110100111100100110101001001000011110010110111121112112111211121211222122111121221212211111122222212121221122221222221111111111111111111111111111", "positions_angstrom": [[1.647, 6.446, 14.351], [4.797, 0.315, 11.637], [2.193, 7.963, 14.141], [6.273, 6.301, 18.213], [7.887, 3.949, 10.425], [1.683, 9.349, 5.988], [9.162, 6.837, 9.659], [3.358, 4.165, 8.584], [4.925, 0.256, 5.745], [7.109, 9.54, 12.013], [9.61, 0.079, 6.172], [5.833, 0.377, 8.212], [4.823, 1.815, 10.999], [0.012, 7.313, 8.864], [5.95, 8.423, 5.416], [5.747, 9.278, 8.482], [7.787, 2.374, 10.032], [2.263, 3.696, 12.674], [7.364, 8.308, 6.26], [8.542, 8.784, 11.697], [2.105, 6.207, 7.831], [6.514, 4.104, 20.033], [8.967, 1.576, 5.994], [1.797, 10.355, 12.484], [4.511, 8.769, 7.537], [5.593, 8.925, 9.986], [7.072, 8.589, 7.843], [4.584, 9.181, 5.943], [9.995, 3.57, 11.998], [8.336, 8.085, 10.264], [1.116, 0.447, 8.293], [4.118, 3.518, 16.089], [8.209, 4.13, 6.684], [3.106, 8.949, 5.265], [10.066, 9.37, 11.603], [0.835, 5.887, 13.028], [8.691, 1.476, 10.974], [4.68, 2.819, 12.313], [8.014, 2.541, 6.916], [8.266, 6.064, 8.585], [5.375, 8.923, 15.568], [0.682, 6.831, 7.46], [0.907, 7.991, 6.381], [2.05, 8.205, 11.096], [5.561, 9.397, 11.514], [1.533, 2.036, 8.278], [1.123, 9.543, 11.184], [8.243, 2.182, 8.488], [1.607, 5.072, 10.346], [2.145, 10.183, 7.3], [6.48, 2.259, 6.508], [7.24, 4.746, 14.335], [10.131, 0.107, 7.73], [10.202, 5.732, 6.804], [10.169, 3.986, 15.381], [7.892, 6.78, 6.091], [8.597, 5.654, 7.035], [3.987, 2.076, 7.318], [8.492, 9.428, 5.852], [9.472, 5.918, 10.944], [1.782, 5.096, 11.965], [3.698, 6.599, 9.83], [6.191, 2.077, 10.234], [5.31, 1.259, 6.949], [0.48, 10.253, 5.294], [3.578, 1.99, 9.97], [3.064, 2.584, 8.516], [1.25, 10.387, 9.818], [3.159, 6.011, 12.209], [2.675, 5.5, 9.151], [3.428, 7.323, 11.278], [8.824, 4.572, 11.585], [1.753, 3.747, 17.04], [7.045, 8.905, 15.346], [2.547, 10.117, 22.58], [2.78, 1.735, 14.633], [9.333, 2.083, 15.23], [10.996, 1.128, 15.854], [9.545, 10.117, 22.579], [5.825, 2.394, 20.372], [2.162, 1.871, 16.711], [4.297, 9.791, 24.393], [0.588, 0.794, 20.688], [8.579, 7.757, 12.981], [1.23, 3.408, 20.15], [2.542, 2.145, 22.379], [4.859, 5.62, 16.764], [7.735, 6.533, 20.431], [10.298, 8.372, 19.565], [6.046, 4.866, 22.579], [3.825, 3.316, 20.042], [9.547, 4.869, 22.582], [10.983, 10.122, 19.124], [7.815, 1.026, 16.218], [4.295, 2.098, 24.333], [0.795, 7.35, 24.344], [4.297, 0.73, 22.862], [6.918, 9.516, 19.138], [7.796, 7.349, 24.338], [2.547, 4.869, 22.577], [9.198, 3.306, 17.889], [9.086, 6.086, 17.963], [3.816, 1.314, 17.802], [4.422, 10.07, 18.852], [0.798, 4.539, 24.392], [7.655, 1.254, 20.686], [6.046, 8.645, 23.969], [0.795, 0.732, 22.863], [9.834, 6.53, 20.01], [7.794, 4.54, 24.394], [2.492, 10.1, 19.274], [0.795, 9.793, 24.392], [9.544, 2.146, 22.382], [0.454, 6.585, 15.48], [2.658, 5.059, 19.861], [5.533, 9.997, 16.882], [2.785, 5.373, 14.853], [9.922, 2.607, 19.809], [7.688, 9.843, 17.262], [9.545, 8.646, 23.97], [9.547, 7.397, 22.385], [4.297, 7.349, 24.341], [6.045, 3.394, 23.968], [6.043, 2.144, 22.382], [0.795, 2.099, 24.335], [2.504, 1.773, 20.121], [7.794, 9.79, 24.393], [4.372, 0.889, 20.585], [6.044, 7.392, 22.385], [6.305, 1.68, 18.412], [9.546, 3.394, 23.968], [2.545, 8.646, 23.973], [9.212, 4.411, 20.065], [4.229, 6.065, 20.702], [0.796, 5.984, 22.87], [6.047, 10.116, 22.577], [4.297, 5.983, 22.868], [7.796, 2.098, 24.34], [7.66, 4.781, 18.643], [7.796, 5.981, 22.867], [2.544, 7.397, 22.388], [2.546, 3.394, 23.965], [7.797, 0.732, 22.866], [4.296, 4.54, 24.393], [7.868, 10.64, 19.702], [3.551, 5.454, 18.105], [6.316, 4.077, 17.177], [9.489, 2.086, 12.122], [7.627, 3.347, 15.07], [4.59, 8.181, 12.04], [9.021, 7.794, 14.976], [10.615, 4.917, 16.999], [4.358, 9.642, 14.528], [4.529, 8.11, 18.463], [2.192, 10.036, 14.434], [1.078, 1.612, 18.439], [5.418, 1.885, 14.733], [2.374, 9.959, 16.28], [0.979, 5.784, 18.496], [4.871, 8.948, 20.678], [4.938, 7.416, 15.888], [3.763, 3.512, 14.019], [1.036, 6.008, 20.83], [5.75, 7.435, 19.962], [10.298, 9.109, 14.532], [9.185, 8.642, 16.862], [7.866, 6.041, 15.201], [7.828, 4.901, 12.85], [9.513, 1.433, 13.504], [9.05, 10.865, 18.71], [5.873, 2.126, 16.527], [5.582, 4.798, 14.398]]}, "run_times": ["melt and quench of 2 cells with the learned potential PET-MAD, 64 runs (172 atoms): 2,895 to 4,950 s each on 4 vCPUs (AMD EPYC, Intel Xeon).", "r²SCAN relaxation, 128 runs (172 atoms): 465 to 4,455 s each on 16 vCPUs (AMD EPYC, Intel Xeon).", "HSE06 single point, 4 runs (172 atoms): 569 to 924 s each on 16 vCPUs (AMD EPYC)."]}